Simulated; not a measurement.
{"formula": "BaNd2ZnS5", "space_group": "I4/mcm", "property": "Bader charges", "method": {"name": "r²SCAN, with Bader's analysis of the density", "program": "our DFT code", "known_error": "In our tests on ten compounds of lanthanides with 4f in the core, our DFT code's charge on the lanthanide was 0.03 to 0.08 e higher than VASP's, and no other element's differed by more."}, "notes": ["Sites are numbered by element in the order of the structure's list, and are given only where an element's atoms differ by 0.05 e or more.", "A Bader charge is not an oxidation state: in a salt it's usually smaller, and in an alloy it also counts how the atoms share the space.", "Our own script averages the atoms' charges, and gives any maximum of the density on a bond between two like atoms of a non-metal or metalloid to those atoms.", "The remaining notes are on the crystal's structure and ground state.", "Nd is calculated as trivalent, with its 4f electrons held in the core, so their moment and levels are left out. Its PAW file is pslibrary's, regenerated with an added f projector that was set by agreement with VASP.", "The gap in r²SCAN is typically 20 to 30% too narrow, by our tests."], "values": {"mean_charges_e": {"Ba": 1.54, "Nd": 1.95, "Zn": 0.94, "S": -1.28}, "charges_of_unlike_sites_e": {"S1": -1.32, "S2": -1.27}, "mean_basin_volumes_Å3": {"Ba": 26.3, "Nd": 18.5, "Zn": 12.3, "S": 27.4}}, "structure": {"cell": {"a": 7.895, "c": 13.629}, "sites": [["Ba", "4a", 0, 0, 0.25], ["Nd", "8h", 0.1621, 0.6621, 0], ["Zn", "4b", 0, 0.5, 0.25], ["S", "4c", 0, 0, 0], ["S", "16l", 0.1488, 0.6488, 0.3655]], "relaxed_in": "r²SCAN", "starting_structure": "a measured one from the Crystallography Open Database"}, "ground_state": {"method": "r²SCAN", "program": "our DFT code", "energy_above_hull_meV_per_atom": 14, "magnetic_order_without_4f_moments": "none"}, "run_times": {"this_property": ["Our DFT code, r²SCAN single point with Bader charges (18 atoms, 5×5×5 k-mesh): 28 s on 4 vCPUs (AMD EPYC)."]}}